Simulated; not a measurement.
{"material": "amorphous SiO₂/largely crystalline HfO₂ with an oxide layer of 50% Ag and 50% V", "family": "dipole layers between amorphous silica and largely crystalline hafnia", "design": {"dopant": "Ag", "codopant": "V", "share": 50}, "added_cations_1e14_per_cm2": {"Ag": 3.63, "V": 3.63}, "method": "Learned potentials made this structure. NEP89 quenched the two films, and PET-MAD relaxed them, and then, with every mass set to 25 u, melted the middle of the stack at 5000 K, held it at 3200 K for 4.5 ps, cooled it to 1400 K in 9 ps and then to 100 K, and relaxed it. r²SCAN at 500 eV (PAW, Γ point, dipole correction) then relaxed it for up to 12 steps, towards 0.12 eV/Å. Atoms tagged 0 stayed where the potentials put them, and those tagged 2 moved as one body. The undoped stacks' and crystalline oxides' values were calculated beforehand in the DFT code, with the same PAW files. A threshold shift is the vacuum step of a blank, which is the same stack with a layer of HfO₂, less this stack's.", "check_against_measurements": "This method missed its check: for six elements, differences between mean shifts were 0.32 V off, where 0.25 was allowed and predicting no change gives 0.44. That supports a large change's direction, and not its size. The other quantities are unchecked. No measured shift was compared for Ag. No measured shift was compared for V.", "limits": "There is no silicon channel, gate metal or fixed charge, and the layer was put at the interface by hand. The potentials have no explicit long-range electrostatics. PET-MAD's energies favour large dipoles more than r²SCAN's do, so it probably exaggerates differences between layers. The slab's free faces can set its gap. The melt's height is fixed by an assumed volume for each oxide, which the added thickness mostly repeats.", "note": "This is one small glass. Its step scatters from glass to glass by 0.6 to 1.2 V, depending on the layer, so only the mean of many is a prediction. A state's shares are as the DFT code divides it among the atoms, and another division would give other shares.", "zero_of_the_shifts": "The blank only adds HfO₂ to HfO₂, which should shift nothing, yet its vacuum step lies 0.26 ± 0.05 V from that of the stack with no layer, for an unknown cause. So the zero of these shifts is unsure by about that much, and those from the blank were mostly more negative than the measured ones.", "threshold_shift_of_all_cells_V": {"mean": -0.588, "standard_error": 0.077, "cells": 123, "mean_from_the_stack_with_no_layer": -0.32}, "r2SCAN": {"vacuum_step_hafnia_less_silica_eV": -2.755, "slab_gap_eV": 0.485, "highest_filled_state_shares": {"O": 0.42, "Si": 0.02, "Hf": 0.0, "V": 0.0, "Ag": 0.56}, "lowest_empty_state_shares": {"O": 0.27, "Si": 0.0, "Hf": 0.02, "V": 0.7, "Ag": 0.0}, "threshold_shift_V": 1.053, "largest_force_left_eV_per_angstrom": 0.104, "dopants": {"Ag": {"effective_coordination_number": 3.03, "oxygen_bond_angstrom": 2.225, "share_of_its_oxygens_on_Si": 0.17, "share_of_its_oxygens_on_Hf": 0.75}, "V": {"effective_coordination_number": 3.68, "oxygen_bond_angstrom": 1.698, "share_of_its_oxygens_on_Si": 0.07, "share_of_its_oxygens_on_Hf": 0.64}}, "Si_O_Si_bridges": 47, "oxygens_on_one_Si": 3, "O_O_bonds": 0}, "structure_from_the_learned_potentials": {"cell_angstrom": [10.5, 10.5, 29.0], "elements": "O O O O O Si Si Si Si O Si Si O O O O O O O O Si Si O O Si Si O O O O Si O O Si Si O O Si O O Si Si Si Si O Si O O O O O O Si Si O O O Si O O O O O Si O O O O O Si O O Hf O Hf Hf Hf Hf O O O O O O O O O O O Hf O O O O O O O O O O O O O O Hf Hf Hf O O O O O Hf Hf Hf O O O O O Hf Hf Hf Hf Hf Hf O Hf O Hf Hf O O O O O Hf Hf O O Hf O O O O V Ag O Ag O O O Ag O O V O O O O Ag V O V", "tags": "01101001111001001110010101100011110000111111101110000111000000000011100122111121112121122122212112121221121221212121121212212222112211112122211211111111111111111111", "positions_angstrom": [[1.5, 6.109, 8.474], [6.605, 2.897, 12.029], [10.04, 9.612, 11.731], [9.453, 1.032, 5.148], [10.429, 6.901, 11.982], [4.208, 8.184, 6.153], [9.647, 2.476, 5.942], [9.231, 5.993, 11.325], [0.458, 8.328, 11.29], [3.812, 9.525, 10.484], [6.875, 4.131, 9.32], [3.072, 6.487, 8.341], [7.533, 4.379, 7.844], [8.936, 4.531, 12.064], [8.498, 3.562, 5.529], [2.8, 2.696, 7.467], [2.14, 1.679, 9.629], [1.076, 1.09, 11.707], [5.364, 7.789, 11.167], [9.347, 2.106, 7.506], [7.524, 4.675, 6.258], [8.201, 3.11, 11.588], [7.769, 8.031, 7.586], [3.508, 7.006, 12.544], [6.704, 9.218, 7.616], [0.096, 6.817, 8.824], [7.93, 6.949, 11.496], [3.265, 4.152, 5.382], [8.193, 6.123, 5.873], [9.105, 8.671, 5.346], [2.197, 2.174, 11.149], [1.468, 3.566, 11.481], [9.475, 0.621, 9.648], [5.42, 2.306, 11.018], [9.963, 10.041, 5.659], [0.976, 9.902, 5.14], [5.645, 8.907, 6.431], [2.952, 1.328, 8.331], [5.828, 0.748, 10.776], [3.834, 2.302, 11.53], [6.367, 6.558, 11.352], [3.619, 7.975, 11.077], [10.049, 0.661, 11.202], [4.7, 6.728, 13.61], [9.643, 5.828, 9.73], [2.338, 2.895, 5.91], [9.089, 1.79, 11.953], [3.437, 6.818, 9.887], [6.42, 5.489, 10.105], [3.351, 7.867, 7.506], [0.69, 3.065, 5.778], [9.98, 10.101, 7.281], [4.397, 5.188, 6.021], [5.027, 10.263, 9.759], [5.969, 9.184, 9.035], [5.904, 5.955, 12.839], [5.934, 4.643, 5.818], [2.359, 10.478, 5.755], [3.961, 5.355, 7.589], [3.424, 9.337, 5.333], [2.252, 0.192, 7.387], [2.692, 1.472, 5.16], [4.458, 0.77, 8.595], [8.807, 7.499, 6.479], [10.143, 7.243, 7.343], [4.354, 6.725, 5.406], [0.234, 8.171, 9.682], [8.114, 3.321, 9.99], [5.571, 3.16, 9.609], [9.003, 0.622, 8.063], [7.481, 0.161, 7.633], [2.017, 8.449, 11.534], [3.996, 4.937, 23.432], [5.146, 3.186, 23.856], [8.262, 8.6, 19.806], [5.689, 2.999, 18.392], [0.327, 2.981, 18.386], [0.292, 10.045, 18.622], [10.396, 3.196, 23.86], [4.796, 8.332, 18.411], [4.322, 6.516, 20.123], [1.608, 3.109, 20.142], [2.704, 3.194, 23.807], [7.88, 8.692, 15.076], [5.467, 4.938, 22.043], [8.848, 6.569, 16.609], [6.766, 4.692, 17.842], [5.466, 8.439, 22.04], [10.393, 10.195, 23.855], [5.667, 10.186, 18.468], [7.951, 10.193, 23.806], [7.993, 8.443, 21.849], [5.467, 1.441, 22.038], [2.086, 8.649, 18.209], [2.702, 10.191, 23.803], [1.568, 10.351, 20.154], [4.098, 3.234, 19.63], [2.746, 1.446, 21.848], [4.14, 10.192, 19.943], [2.744, 8.445, 21.843], [1.701, 4.528, 17.994], [5.143, 10.19, 23.853], [5.141, 6.688, 23.855], [7.065, 6.873, 19.947], [3.196, 1.842, 16.311], [1.332, 10.196, 22.33], [3.005, 1.406, 19.733], [7.995, 4.942, 21.851], [10.392, 6.692, 23.856], [3.858, 0.693, 14.764], [7.95, 6.696, 23.806], [7.442, 8.965, 17.938], [6.585, 3.19, 22.331], [8.267, 1.533, 19.711], [1.335, 3.196, 22.332], [6.915, 1.409, 18.13], [9.53, 3.935, 17.08], [7.996, 1.445, 21.85], [6.83, 10.164, 20.161], [7.953, 3.193, 23.807], [2.86, 4.957, 19.701], [3.994, 8.439, 23.429], [9.244, 8.443, 23.434], [5.655, 6.529, 18.483], [6.581, 6.69, 22.331], [9.248, 4.942, 23.435], [2.7, 6.695, 23.799], [3.999, 1.439, 23.431], [1.766, 6.69, 20.168], [3.005, 4.968, 16.243], [6.583, 10.191, 22.33], [0.216, 8.445, 22.044], [3.059, 8.845, 15.658], [9.782, 1.228, 18.114], [3.995, 5.504, 17.932], [0.383, 9.294, 16.447], [9.248, 1.445, 23.435], [3.269, 8.244, 19.866], [0.218, 1.448, 22.044], [2.745, 4.94, 21.846], [1.33, 6.694, 22.327], [7.696, 4.419, 15.2], [6.72, 2.971, 20.145], [0.216, 4.944, 22.042], [9.457, 3.14, 19.786], [8.174, 4.885, 16.624], [1.034, 3.404, 13.624], [4.372, 1.252, 17.997], [8.64, 5.18, 19.736], [6.23, 7.004, 16.514], [1.586, 6.609, 16.212], [9.938, 8.215, 18.854], [2.39, 5.329, 11.933], [4.053, 5.878, 14.828], [2.014, 3.273, 15.578], [7.673, 7.923, 16.437], [5.52, 9.857, 16.325], [9.368, 10.305, 20.094], [1.855, 1.462, 17.926], [4.4, 3.361, 16.576], [0.179, 6.244, 18.246], [1.69, 8.276, 16.566], [5.1, 8.313, 14.041], [4.5, 9.593, 15.067]]}, "structure_after_r2SCAN": {"cell_angstrom": [10.5, 10.5, 29.0], "elements": "O O O O O Si Si Si Si O Si Si O O O O O O O O Si Si O O Si Si O O O O Si O O Si Si O O Si O O Si Si Si Si O Si O O O O O O Si Si O O O Si O O O O O Si O O O O O Si O O Hf O Hf Hf Hf Hf O O O O O O O O O O O Hf O O O O O O O O O O O O O O Hf Hf Hf O O O O O Hf Hf Hf O O O O O Hf Hf Hf Hf Hf Hf O Hf O Hf Hf O O O O O Hf Hf O O Hf O O O O V Ag O Ag O O O Ag O O V O O O O Ag V O V", "tags": "01101001111001001110010101100011110000111111101110000111000000000011100122111121112121122122212112121221121221212121121212212222112211112122211211111111111111111111", "positions_angstrom": [[1.5, 6.109, 8.474], [6.649, 2.838, 12.04], [10.083, 9.585, 11.746], [9.453, 1.032, 5.148], [10.445, 6.863, 11.98], [4.208, 8.184, 6.153], [9.647, 2.476, 5.942], [9.25, 5.967, 11.299], [0.484, 8.291, 11.292], [3.846, 9.506, 10.537], [6.888, 4.091, 9.296], [3.072, 6.487, 8.341], [7.533, 4.379, 7.844], [8.936, 4.512, 12.024], [8.498, 3.562, 5.529], [2.8, 2.696, 7.467], [2.175, 1.739, 9.637], [1.122, 1.04, 11.685], [5.401, 7.742, 11.161], [9.347, 2.106, 7.506], [7.524, 4.675, 6.258], [8.234, 3.074, 11.572], [7.769, 8.031, 7.586], [3.615, 7.026, 12.652], [6.704, 9.218, 7.616], [0.099, 6.811, 8.814], [7.959, 6.938, 11.451], [3.265, 4.152, 5.382], [8.193, 6.123, 5.873], [9.105, 8.671, 5.346], [2.246, 2.142, 11.177], [1.557, 3.523, 11.639], [9.495, 0.595, 9.646], [5.462, 2.264, 11.028], [9.963, 10.041, 5.659], [0.976, 9.902, 5.14], [5.645, 8.907, 6.431], [2.952, 1.328, 8.331], [5.868, 0.714, 10.761], [3.883, 2.227, 11.566], [6.416, 6.515, 11.236], [3.663, 7.94, 11.091], [10.084, 0.631, 11.191], [4.892, 6.535, 13.531], [9.664, 5.802, 9.713], [2.338, 2.895, 5.91], [9.129, 1.762, 11.938], [3.456, 6.79, 9.9], [6.464, 5.503, 9.972], [3.351, 7.867, 7.506], [0.69, 3.065, 5.778], [9.98, 10.101, 7.281], [4.397, 5.188, 6.021], [5.028, 10.252, 9.753], [5.955, 9.165, 9.028], [5.96, 5.738, 12.631], [5.934, 4.643, 5.818], [2.359, 10.478, 5.755], [3.961, 5.355, 7.589], [3.424, 9.337, 5.333], [2.252, 0.192, 7.387], [2.692, 1.472, 5.16], [4.458, 0.77, 8.595], [8.807, 7.499, 6.479], [10.143, 7.243, 7.343], [4.354, 6.725, 5.406], [0.244, 8.154, 9.69], [8.117, 3.272, 9.974], [5.581, 3.145, 9.639], [9.003, 0.622, 8.063], [7.481, 0.161, 7.633], [2.048, 8.352, 11.551], [4.682, 4.547, 23.45], [5.832, 2.796, 23.875], [8.888, 8.197, 19.819], [6.364, 2.61, 18.414], [0.983, 2.598, 18.398], [0.926, 9.638, 18.676], [11.081, 2.806, 23.879], [5.452, 7.945, 18.443], [4.98, 6.125, 20.15], [2.272, 2.728, 20.159], [3.389, 2.804, 23.826], [8.372, 8.305, 15.033], [6.152, 4.548, 22.061], [9.451, 6.179, 16.554], [7.428, 4.313, 17.865], [6.151, 8.049, 22.058], [11.078, 9.805, 23.874], [6.312, 9.802, 18.479], [8.636, 9.803, 23.824], [8.678, 8.053, 21.867], [6.152, 1.051, 22.056], [2.743, 8.316, 18.216], [3.387, 9.801, 23.821], [2.235, 9.965, 20.178], [4.761, 2.869, 19.638], [3.431, 1.056, 21.866], [4.799, 9.818, 19.949], [3.429, 8.055, 21.862], [2.329, 4.179, 18.02], [5.829, 9.8, 23.871], [5.826, 6.298, 23.874], [7.69, 6.48, 20.001], [3.872, 1.503, 16.326], [2.017, 9.806, 22.348], [3.666, 1.032, 19.738], [8.68, 4.552, 21.869], [11.077, 6.302, 23.875], [4.612, 0.468, 14.737], [8.635, 6.306, 23.824], [8.079, 8.547, 17.94], [7.27, 2.8, 22.349], [8.937, 1.14, 19.724], [2.02, 2.806, 22.35], [7.583, 1.019, 18.144], [10.175, 3.546, 17.082], [8.681, 1.055, 21.868], [7.484, 9.772, 20.173], [8.639, 2.803, 23.826], [3.521, 4.579, 19.717], [4.679, 8.049, 23.447], [9.93, 8.053, 23.452], [6.304, 6.145, 18.507], [7.266, 6.3, 22.35], [9.933, 4.552, 23.453], [3.385, 6.305, 23.817], [4.685, 1.049, 23.45], [2.433, 6.321, 20.178], [3.618, 4.624, 16.276], [7.268, 9.801, 22.349], [0.901, 8.055, 22.062], [3.57, 8.783, 15.679], [10.444, 0.836, 18.162], [4.624, 5.174, 17.947], [0.918, 8.891, 16.545], [9.933, 1.055, 23.453], [3.926, 7.859, 19.88], [0.903, 1.058, 22.063], [3.43, 4.55, 21.864], [2.015, 6.304, 22.346], [8.322, 3.993, 15.212], [7.392, 2.583, 20.158], [0.901, 4.554, 22.06], [10.121, 2.758, 19.805], [8.816, 4.494, 16.619], [1.682, 3.249, 13.763], [5.039, 0.889, 18.012], [9.305, 4.803, 19.748], [6.827, 6.619, 16.526], [2.223, 6.32, 16.277], [10.586, 7.797, 18.932], [2.345, 5.412, 11.999], [4.427, 5.63, 14.791], [2.648, 2.911, 15.64], [8.261, 7.535, 16.404], [6.113, 9.482, 16.346], [10.01, 9.898, 20.126], [2.523, 1.109, 17.943], [5.033, 3.036, 16.622], [0.806, 5.875, 18.231], [2.307, 7.984, 16.578], [5.541, 8.01, 14.049], [5.101, 9.333, 15.059]]}, "run_times": ["melt and quench of 2 cells with the learned potential PET-MAD, 64 runs (164 atoms): 2,254 to 5,257 s each on 4 vCPUs (AMD EPYC, Intel Xeon).", "r²SCAN relaxation, 126 runs (164 atoms): 85 to 1,202 s each on 16 vCPUs (AMD EPYC, Intel Xeon).", "HSE06 single point, 4 runs (164 atoms): 884 to 1,703 s each on 16 vCPUs (Intel Xeon)."]}